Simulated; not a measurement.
{"formula": "Cu2CdSiTeSe3", "space_group": "Cm", "property": "second-order optical susceptibility", "method": {"name": "r²SCAN perturbation theory to third order, for the electrons at low frequency with the ions held", "program": "The DFT code, with our own scripts for the figures over directions", "known_error": "The error of these figures isn't known, since our tests against measurement counted no such run."}, "notes": ["The response has local fields but no excitons, and keeps r²SCAN's own gap, which is about 0.7 eV on its k-mesh, though a mesh can miss the band edges.", "Copper's filled 3d levels lie too high in r²SCAN, which often makes the gap far too narrow, so the electrons' response may be several times too large.", "The values leave out spin–orbit coupling.", "The remaining notes are on the crystal's structure and ground state.", "r²SCAN puts Cu's and Ag's filled d levels too high, so such a compound's gap is typically 0.6 to 1.1 eV too narrow, and can close."], "caution": "Some of these results are doubtful; see the notes after them.", "structure": {"cell": {"a": 8.287, "b": 8.237, "c": 6.878, "beta": 126.03}, "sites": [["Cu", "4b", 0, 0.2373, 0], ["Cd", "2a", 0.4943, 0, 0.4776], ["Si", "2a", 0.9767, 0, 0.4798], ["Te", "2a", 0.3524, 0, 0.7599], ["Se", "2a", 0.8913, 0, 0.7448], ["Se", "4b", 0.3576, 0.2779, 0.2237]], "relaxed_in": "r²SCAN", "starting_structure": "a calculated one from the Open Quantum Materials Database"}, "values": {"powder_d_pm_per_V": null, "largest_d_with_pump_and_harmonic_polarised_alike_pm_per_V": null}, "ground_state": {"method": "r²SCAN", "program": "dft", "energy_above_hull_meV_per_atom": 21, "magnetic_order": "none"}, "notes_on_the_results": {"notes": ["This run failed a check, so its figures are only in these notes, as calculated, and aren't given as values. In r²SCAN the least direct gap is only 0.69 eV, under our limit of 0.7 eV, below which a response of third order depends strongly on the gap, and may not be converged.", "d = χ⁽²⁾/2 in pm/V, with x along a, y along b and z normal to both: d₃₁ = +79.5, d₃₂ = −47.4, d₁₁ = +27.5, d₁₃ = +21.2, d₃₃ = +13.8, d₁₂ = +8.10, and symmetry gives the rest.", "Kurtz and Perry's root mean square over orientations, as for a powder, is 60.7 pm/V. With the pump and its harmonic polarised alike, d reaches 127 pm/V, at θ = 53° from z and φ = 0° from x.", "The electrons' refractive index at low frequency is 2.973 for light polarised along b; 3.018 at θ = 68° from z and φ = 180° from x; 3.064 at θ = 22° from z and φ = 0° from x (x lies along a, and z is normal to a and b). Miller's ratio, the powder's d over the cube of the mean susceptibility of 8.11, is 0.114 pm/V. The run bounds its own numerical error at 0.08 pm/V in an entry of d."]}, "run_times": {"this_property": ["r²SCAN DFPT Raman tensors and χ⁽²⁾ with their ground state (8 atoms, 4×4×4 k-mesh, 294-point k-mesh for the density and further k-points of its own for the field's response): 34 min on 16 vCPUs (Intel Xeon)."]}}